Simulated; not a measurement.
{"formula": "ZrTaZn6", "space_group": "P4/mmm", "property": "orbital make-up of the electronic states", "method": {"name": "r²SCAN, with Löwdin's projections of the states", "program": "our DFT code", "known_error": "In our tests on 61 crystals, our DFT code and VASP agreed within 0.05 eV on a centre and 1 point on a share nine times in ten, but another choice of orbitals often changes a share by 10 to 60% of itself, and typically moves a centre by 0.1 eV, or by 0.3 for an early metal's d and 0.7 for a metal's p."}, "notes": ["Our DFT code projects the states on free atoms' orbitals, made orthogonal by Löwdin's method, and our own script averages over energy, so counts and shares are approximate.", "A shell's centre is the mean energy of the middle 80% of its filled states, over all its element's atoms, and its marks are the means around their 10% and 90% points. Its count includes its share of the bonds, so a formally empty shell has one too.", "In our tests against measurement (in arXiv:1505.05245 and arXiv:2007.11150), r²SCAN put the d states of Zn and Cd 1.6 to 3.2 eV too high.", "Energies are from the Fermi level, and states are counted down to −17 eV. A shell may have gaps between its marks, so its centre is a mean and needn't be a level. Weight in a distant band can pull a mark far out, and the centre too.", "Densities of states are of both spins, and are converged to about 5%, except beside narrow peaks and in dips. Those at the Fermi level are averaged over about 0.1 eV, so beside a steep edge they take in its tail.", "The rest of the states lies in shells that aren't named, such as most elements' outer s, or in no orbital, as between the atoms. Most metals' empty p shells aren't projected on, so their neighbours' counts and shares take in part of that weight.", "These states are calculated without spin–orbit coupling, which would split Ta 5d."], "values": {"filled_shells": {"Zr 4d": {"electrons_per_atom": 4.0, "centre_eV": -1.56, "lower_mark_eV": -5.7, "upper_mark_eV": -0.2}, "Ta 5d": {"electrons_per_atom": 5.1, "centre_eV": -1.7, "lower_mark_eV": -5.8, "upper_mark_eV": -0.3}, "Zn 3d": {"electrons_per_atom": 9.9, "centre_eV": -7.09, "lower_mark_eV": -7.6, "upper_mark_eV": -6.6}}, "states_at_the_fermi_level_per_eV_per_atom": 0.46, "mean_states_per_eV_per_atom_in_ranges_from_the_fermi_level": {"−1.5 to 0 eV": 0.66, "−0.3 to 0 eV": 0.54, "0 to 0.3 eV": 0.38, "0 to 1.5 eV": 0.26}, "shares_at_the_fermi_level_percent": {"Zr 4d": 40, "Ta 5d": 32, "Zn 3d": 3, "the rest": 25}, "states_at_the_fermi_level_per_eV_per_atom_of_its_element": {"Zr 4d": 1.47, "Ta 5d": 1.18, "Zn 3d": 0.015}}, "structure": {"cell": {"a": 3.964, "c": 7.898}, "sites": [["Zr", "1a", 0, 0, 0], ["Ta", "1b", 0, 0, 0.5], ["Zn", "1c", 0.5, 0.5, 0], ["Zn", "1d", 0.5, 0.5, 0.5], ["Zn", "4i", 0, 0.5, 0.2585]], "relaxed_in": "r²SCAN", "starting_structure": "a calculated one, made by putting other elements into a structure from the Materials Project or the Crystallography Open Database and relaxing it with the learned potential PET-OMat"}, "ground_state": {"method": "r²SCAN", "program": "our DFT code", "energy_above_hull_meV_per_atom": 49, "magnetic_order": "none"}, "notes_on_the_results": {"notes": ["Within 1.5 eV of the Fermi level the density of states, per eV and atom and averaged over about 0.1 eV, is highest (0.93) at −0.85 eV. It stays above half of that from −1.33 to −0.03 eV. Within 1.5 eV of the Fermi level it is lowest (0.19) at the upper end of that range."]}, "run_times": {"this_property": ["Our DFT code, r²SCAN single point with density of states (8 atoms, 405 k-points, 2,601-point k-mesh for the density of states): 13 s on 16 vCPUs (AMD EPYC)."]}}